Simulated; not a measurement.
{"formula": "CrH2Cl6", "space_group": "C2/c", "property": "Bader charges", "method": {"name": "r²SCAN+U+rVV10 (U = 1 eV on Cr), with Bader's analysis of the density", "program": "our DFT code", "known_error": "In our tests on over 100 crystals, our DFT code's and VASP's mean charges of an element differed by 0.01 e in the median, and by about 0.3 e at most, in perchlorates, where our DFT code's match a calculation with all the electrons."}, "notes": ["Sites are numbered by element in the order of the structure's list, and are given only where an element's atoms differ by 0.05 e or more.", "A Bader charge is not an oxidation state: in a salt it's usually smaller, and in an alloy it also counts how the atoms share the space.", "Our own script averages the atoms' charges, and gives any maximum of the density on a bond between two like atoms of a non-metal or metalloid to those atoms.", "The remaining notes are on the crystal's structure and ground state.", "In our tests on five chlorides and bromides, the gap in r²SCAN with a U was up to 1.5 eV too narrow.", "r²SCAN+U+rVV10 can choose the wrong magnetic order, or give one to a crystal that really has none."], "caution": "The crystal's structure or ground state is in some doubt; see the notes after the results.", "structure": {"cell": {"a": 12.095, "b": 10.667, "c": 5.899, "beta": 96.5}, "sites": [["Cr", "4e", 0, 0.0936, 0.25], ["H", "8f", 0.1328, 0.4793, 0.4466], ["Cl", "8f", 0.1052, 0.0755, 0.6073], ["Cl", "8f", 0.1181, 0.2253, 0.1318], ["Cl", "8f", 0.1268, 0.4081, 0.6241]], "relaxed_in": "r²SCAN+U+rVV10 (U = 1 eV on Cr)", "starting_structure": "a calculated one from the Alexandria database"}, "values": {"mean_charges_e": {"Cr": 1.73, "H": 0.36, "Cl": -0.41}, "charges_of_unlike_sites_e": {"Cl1": -0.5, "Cl2": -0.39, "Cl3": -0.34}, "mean_basin_volumes_Å3": {"Cr": 8.5, "H": 3.9, "Cl": 28.8}}, "ground_state": {"method": "r²SCAN+U+rVV10", "program": "our DFT code", "energy_above_hull_meV_per_atom": 101, "magnetic_order": "ferromagnetic", "kind_of_order_is_decided_in_this_method": false}, "notes_on_the_results": {"notes": ["The remaining notes are on the crystal's structure and ground state.", "The magnetic order is undecided, since the lowest states are too close to rank with confidence.", "The gap depends on the order: in r²SCAN+U+rVV10 and on the same k-points, another state, with opposed spins and no net moment, has a gap that is 0.07 eV wider."]}, "run_times": {"this_property": ["Our DFT code, r²SCAN+U+rVV10 single point with Bader charges (18 atoms, 128 k-points, spin-polarised): 64 s on 16 vCPUs (Intel Xeon)."]}}